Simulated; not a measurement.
{"formula": "Ca3WO6", "space_group": "R-3", "property": "point defect", "of": {"defect": "interstitial Ca"}, "method": {"name": "DD-RSH-CAM supercell at one k-point, with the atoms held where r²SCAN left them after a search in PBEsol, and corrected for its size", "program": "VASP 6.6.1, with our DFT code for the band gap and the permittivities, and pydefect 0.10.1 for the correction"}, "notes": ["Charges from +2 to 0 were calculated, in a supercell of 80 atoms whose images lie 11.0 Å apart. There, at one mean-value k-point, away from Γ, VASP relaxed seven defect structures with PBEsol, and then, with r²SCAN, the best at each charge that the defect held. A relaxation stops, often at its first step in the second functional, once it is predicted to gain under 4 meV more in the first or 8 meV in the second, and that gain is counted. One that runs out of steps may have up to 50 meV left. The size correction (after Kumagai and Oba) uses a static permittivity of 12.3 to 14.2 by axis.", "Only its likeliest places were calculated, so a lower one may have been missed.", "The remaining notes are on the crystal's structure and ground state.", "In a wide-gap oxide of Ti, V, Nb, Ta, Mo or W, the gap in r²SCAN is typically 0 to 15% below the measured edge of absorption, by our tests."], "caution": "Some of these results are doubtful; see the notes after them.", "structure": {"cell": {"a": 9.358, "c": 10.968}, "sites": [["Ca", "18f", 0.0415, 0.2697, 0.2057], ["W", "3a", 0, 0, 0], ["W", "3b", 0, 0, 0.5], ["O", "18f", 0.0261, 0.1773, 0.896], ["O", "18f", 0.0275, 0.1852, 0.4039]], "relaxed_in": "r²SCAN", "starting_structure": "a calculated one from the Alexandria database"}, "values": {"stable_charges": null, "transition_levels": null}, "ground_state": {"method": "r²SCAN", "program": "our DFT code", "energy_above_hull_meV_per_atom": 0, "magnetic_order": "none"}, "notes_on_the_results": {"notes": ["VASP then ran DD-RSH-CAM on three of the defect's structures and on the perfect cell, with the atoms held. Those are the states that were stable in r²SCAN or might become so, and the hybrid hasn't tested any other charge. The valence-band top is the perfect cell's highest level, moved by r²SCAN's step from its k-point to the true top, and the gap of 6.4 eV is DD-RSH-CAM's by our DFT code. These values leave out spin–orbit coupling, which narrows the ground state's gap by 0.07 eV. DD-RSH-CAM's share of exact exchange falls from 100% at short range to 27% at long range, which is the inverse of the crystal's electronic permittivity, and is half way between at 0.3 Å. Where a band edge is made of d levels whose shell isn't full, DD-RSH-CAM's gap can be far too wide: by 1 to 3 eV in the monoxides from MnO to NiO (Liu et al., 2020, J. Phys.: Condens. Matter 32, 015502). In our tests it is 0.7 eV too wide in TiO₂, whose shell is empty, and in LiCoO₂, whose cobalt has no moment, it is 6.5 eV where HSE06 gives 4.2.", "Its levels in DD-RSH-CAM aren't settled, since not every run finished soundly.", "Counting from the valence-band top, the study from r²SCAN's energies, in HSE06's gap of 4.9 eV, has (+2/+1) at 3.73 eV; (+1/0) at 4.56 eV. That puts (+2/+1) 1.14 eV and (+1/0) 0.32 eV below HSE06's conduction-band bottom.", "These further numbers aren't settled. By DD-RSH-CAM's own states, at +2 and +1, (+2/+1) lies 2.06 eV below the conduction-band bottom."], "on_the_method": {"known_error": "This sort of defect wasn't checked systematically, but donors' levels deeper than 0.1 eV were 0.4 eV from measured ones on average, and anion vacancies' 0.2 eV."}}, "run_times": {"this_property": ["Our DFT code, r²SCAN DFPT permittivity and Born charges with their ground state (20 atoms, 54 k-points, further k-points of its own for the field's response): 12 s on 16 vCPUs (AMD EPYC).", "Our DFT code, RPA@r²SCAN dielectric matrix at one q-point with its ground state (20 atoms, 4 k-points, 1,157 empty bands, 150 eV screening cutoff): 27 s on 16 vCPUs (AMD EPYC).", "Our DFT code, DD-RSH-CAM single point (20 atoms, 3×3×3 k-mesh): 36 s on 16 vCPUs (AMD EPYC).", "Our DFT code, DD-RSH-CAM's screened stand-in single point with band energies (20 atoms, 3×3×3 k-mesh, bands at 2 k-points): 62 s on 16 vCPUs (AMD EPYC).", "Our DFT code, r²SCAN single point (20 atoms, 54 k-points): 12 s on 4 vCPUs (AMD EPYC).", "Our DFT code, HSE06 single point with band energies (20 atoms, 3×3×3 k-mesh, bands at 2 k-points): 48 s on 16 vCPUs (AMD EPYC).", "Our DFT code, r²SCAN single point with band energies (20 atoms, 81 k-points, bands at 4 k-points): 12 s on 4 vCPUs (AMD EPYC).", "Our DFT code, r²SCAN DFPT Γ-point phonons, permittivity and Born charges with their ground state (20 atoms, 54 k-points, further k-points of its own for the field's response): 42 s on 16 vCPUs (AMD EPYC).", "pydefect, finite-size charge corrections, 9 runs: 2 to 4 s each on 4 vCPUs, summing to 24 s.", "Its runs, timed or not, include those on the perfect crystal, and the semilocal search for the defect's structures."]}}